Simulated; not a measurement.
{"material": "amorphous Ga₂Si₂O₇ on Ge", "family": "amorphous insulators on silicon, germanium and other cubic channels", "design": {"channel": "Ge", "host": "Ga", "guest": "Si", "share": 0.5, "nitrogen": 0}, "what": "one periodic stack of amorphous Ga₂Si₂O₇ and Ge(001), with two interfaces", "formula": "Ga26Ge88O107Si26", "method": "A stack is periodic, with two abrupt interfaces on Ge(001), and has no native oxide, interlayer, hydrogen or fixed charge. The insulator has just enough extra anions to take the electrons of the faces' cut bonds. The insulator was melted and quenched between the faces by the learned potential PET-MAD, with every mass set to 25 u, under restraints that keep the channel whole, its back bonds free of anions, the anions apart and the film unpolarised. Then r²SCAN relaxed it for up to about eight steps at one k-point, with the channel's inner planes held, and lined up the two sides by the potentials at their atoms. The insulator's edges are medians over 6 cells of the glass alone, which PET-MAD quenched and r²SCAN relaxed. They are from PBE0 with 1/ε∞ of exact exchange, in one snapshot of PET-MAD's zero-point and 300 K vibrations. The channel's edges are HSE06's at r²SCAN's lattice, with the valence edge raised as spin–orbit coupling raises r²SCAN's. The code is our DFT code, but for the channel's lattice and spin–orbit shift and the glass's ε∞, which are VASP's.", "check_against_measurements": {"summary": "This method failed its check, against internal photoemission from one group on 12 channels and photoemission from seven groups on silicon. Between channels, a change in the insulator's conduction edge over the channel's valence edge was 0.68 eV off (root mean square), where 0.5 was allowed and predicting no change gives 0.70. A change of insulator was 0.69 eV off for electrons, against 0.64, and 0.87 for holes, against 0.92. Without silica, both were about twice as far off as predicting no change. Against internal photoemission, the conduction edges of insulators other than silica lay 0.5 eV too low on silicon, on average, and 0.5 eV too high on germanium. Barriers for holes were 0.7 eV too high on average, and Al₂O₃'s and HfO₂'s on silicon 0.9 to 2.3 eV too high. Nine of the alloy channels weren't compared, SiGe among them. The channel's gap, which the barrier for electrons subtracts, is unchecked, as are the density, the permittivity and the bonds.", "properties": {}}, "caveats": ["The potential feels no long-range field, and it sets where the ions near the interface end up, and so the interface's dipole. Melting eight pairs again in r²SCAN moved their mean barriers by up to 0.7 eV, and the standard errors leave that out.", "A stack has a gap if r²SCAN gives it over 0.3 eV at its one k-point. The others are averaged in, and the mean is unsound if they are the majority.", "By our own rule, a cell is partly crystallised if its cations' strongest Bragg peak is over half a perfect crystal's. Glassy ones have 0.15 to 0.4 of it, and some lie between.", "The hybrid's gaps of these glasses can miss those of real films by about 2 eV either way. Silica's is 9.9 eV against a measured 8.9 (Afanas'ev and Stesmans, 2000)."], "this_stack": {"electron_barrier_ev": 2.096, "hole_barrier_ev": 4.123, "r2scan_gap_at_one_k_point_ev": 0.721}, "mean_of_all_stacks": {"electron_barrier_ev": 2.037, "hole_barrier_ev": 4.182, "percent_with_a_gap": 100.0}, "partly_crystallised": false, "strongest_bragg_peak_of_the_cations": 0.196, "mean_atom_of_the_channel_faces": {"bonds_to_insulator_anions": 2.0, "bonds_to_insulator_cations": 0.062, "bonds_along_the_face": 0.0, "share_with_under_four_bonds": 0.0}, "largest_force_left_ev_angstrom": 0.186, "quench_ps": 14.4, "structure_from_learned_potential": {"lattice_angstrom": [[11.361, 0.0, 0.0], [0.0, 11.361, 0.0], [0.0, 0.0, 33.128]], "sites_fractional": [["Ge", 0.9852, 0.9737, 0.4337], ["Ge", 0.2303, 0.2469, 0.4351], ["Ge", 0.9887, 0.4985, 0.4211], ["Ge", 0.1969, 0.6971, 0.4287], ["Ge", 0.4992, 0.0103, 0.4285], ["Ge", 0.7869, 0.2916, 0.4333], ["Ge", 0.4902, 0.5122, 0.4352], ["Ge", 0.7545, 0.7831, 0.4257], ["Ge", 0.1297, 0.3774, 0.3851], ["Ge", 0.3685, 0.1363, 0.3893], ["Ge", 0.1209, 0.8671, 0.3879], ["Ge", 0.3679, 0.6265, 0.3874], ["Ge", 0.6271, 0.3864, 0.3918], ["Ge", 0.8839, 0.1315, 0.392], ["Ge", 0.6218, 0.8911, 0.3827], ["Ge", 0.8621, 0.6321, 0.3847], ["Ge", 0.0036, 0.2487, 0.3444], ["Ge", 0.2499, 0.9994, 0.346], ["Ge", 0.9965, 0.7503, 0.343], ["Ge", 0.2537, 0.5005, 0.3426], ["Ge", 0.5013, 0.2566, 0.3467], ["Ge", 0.7574, 0.0111, 0.3442], ["Ge", 0.4974, 0.7526, 0.3445], ["Ge", 0.7449, 0.5001, 0.3435], ["Ge", 0.125, 0.125, 0.3001], ["Ge", 0.375, 0.375, 0.3001], ["Ge", 0.125, 0.625, 0.3001], ["Ge", 0.375, 0.875, 0.3001], ["Ge", 0.625, 0.125, 0.3001], ["Ge", 0.875, 0.375, 0.3001], ["Ge", 0.625, 0.625, 0.3001], ["Ge", 0.875, 0.875, 0.3001], ["Ge", 0.0, 0.0, 0.2572], ["Ge", 0.25, 0.25, 0.2572], ["Ge", 0.0, 0.5, 0.2572], ["Ge", 0.25, 0.75, 0.2572], ["Ge", 0.5, 0.0, 0.2572], ["Ge", 0.75, 0.25, 0.2572], ["Ge", 0.5, 0.5, 0.2572], ["Ge", 0.75, 0.75, 0.2572], ["Ge", 0.125, 0.375, 0.2143], ["Ge", 0.375, 0.125, 0.2143], ["Ge", 0.125, 0.875, 0.2143], ["Ge", 0.375, 0.625, 0.2143], ["Ge", 0.625, 0.375, 0.2143], ["Ge", 0.875, 0.125, 0.2143], ["Ge", 0.625, 0.875, 0.2143], ["Ge", 0.875, 0.625, 0.2143], ["Ge", 0.0, 0.25, 0.1715], ["Ge", 0.25, 0.0, 0.1715], ["Ge", 0.0, 0.75, 0.1715], ["Ge", 0.25, 0.5, 0.1715], ["Ge", 0.5, 0.25, 0.1715], ["Ge", 0.75, 0.0, 0.1715], ["Ge", 0.5, 0.75, 0.1715], ["Ge", 0.75, 0.5, 0.1715], ["Ge", 0.125, 0.125, 0.1286], ["Ge", 0.375, 0.375, 0.1286], ["Ge", 0.125, 0.625, 0.1286], ["Ge", 0.375, 0.875, 0.1286], ["Ge", 0.625, 0.125, 0.1286], ["Ge", 0.875, 0.375, 0.1286], ["Ge", 0.625, 0.625, 0.1286], ["Ge", 0.875, 0.875, 0.1286], ["Ge", 0.0002, 0.9997, 0.0865], ["Ge", 0.2532, 0.2447, 0.0815], ["Ge", 0.0008, 0.4989, 0.0841], ["Ge", 0.2492, 0.7543, 0.0841], ["Ge", 0.4949, 0.0038, 0.0843], ["Ge", 0.7491, 0.2505, 0.0896], ["Ge", 0.5024, 0.4981, 0.0869], ["Ge", 0.753, 0.7524, 0.0841], ["Ge", 0.1231, 0.3717, 0.0396], ["Ge", 0.3746, 0.1148, 0.0339], ["Ge", 0.119, 0.8799, 0.0412], ["Ge", 0.3891, 0.6327, 0.0454], ["Ge", 0.6172, 0.3581, 0.047], ["Ge", 0.8802, 0.1373, 0.0497], ["Ge", 0.6341, 0.8927, 0.0444], ["Ge", 0.8711, 0.6195, 0.0406], ["Ge", 0.9735, 0.2616, 0.9993], ["Ge", 0.2129, 0.0165, 0.9918], ["Ge", 0.0154, 0.7327, 0.9997], ["Ge", 0.2835, 0.4839, 0.0071], ["Ge", 0.5043, 0.2512, 0.9918], ["Ge", 0.748, 0.0414, 0.0048], ["Ge", 0.5141, 0.7657, 0.0037], ["Ge", 0.7512, 0.4662, 0.0053], ["O", 0.6511, 0.9631, 0.7732], ["O", 0.5821, 0.7509, 0.6197], ["O", 0.0741, 0.3675, 0.5247], ["Si", 0.626, 0.1648, 0.5028], ["O", 0.8912, 0.4025, 0.4493], ["O", 0.2755, 0.7228, 0.9137], ["O", 0.0894, 0.5952, 0.4476], ["Si", 0.0333, 0.4261, 0.5664], ["O", 0.0075, 0.7281, 0.6927], ["Si", 0.8732, 0.8771, 0.9397], ["O", 0.9155, 0.5049, 0.5611], ["O", 0.3566, 0.4129, 0.5603], ["O", 0.8553, 0.9518, 0.9808], ["O", 0.9423, 0.932, 0.6518], ["Si", 0.5128, 0.9371, 0.7756], ["Ga", 0.8162, 0.6887, 0.8261], ["O", 0.5824, 0.2277, 0.7442], ["O", 0.858, 0.5312, 0.8204], ["Ga", 0.2204, 0.6086, 0.779], ["O", 0.1277, 0.0921, 0.54], ["O", 0.4926, 0.6233, 0.8332], ["Ga", 0.7798, 0.2148, 0.9288], ["O", 0.1439, 0.0761, 0.7849], ["Ga", 0.6739, 0.4684, 0.9109], ["Si", 0.817, 0.542, 0.5948], ["O", 0.931, 0.1928, 0.9513], ["O", 0.6513, 0.4488, 0.8436], ["Si", 0.2893, 0.3777, 0.8287], ["Si", 0.5469, 0.7544, 0.8413], ["O", 0.4509, 0.8651, 0.7394], ["O", 0.1041, 0.8647, 0.5547], ["O", 0.8706, 0.3789, 0.9888], ["O", 0.4899, 0.2641, 0.9382], ["O", 0.8329, 0.7747, 0.7766], ["Ga", 0.1254, 0.3992, 0.6362], ["O", 0.5742, 0.678, 0.7431], ["O", 0.2753, 0.7155, 0.5749], ["Si", 0.6745, 0.3147, 0.7222], ["Si", 0.4543, 0.1627, 0.7359], ["Si", 0.1323, 0.9584, 0.5193], ["O", 0.3907, 0.376, 0.9911], ["O", 0.8443, 0.2514, 0.8157], ["Ga", 0.4008, 0.3419, 0.5083], ["Si", 0.6778, 0.7608, 0.5833], ["O", 0.2141, 0.1205, 0.8934], ["O", 0.7743, 0.104, 0.8896], ["O", 0.3344, 0.6637, 0.7485], ["O", 0.2754, 0.2517, 0.489], ["Si", 0.5754, 0.7121, 0.4993], ["Si", 0.1234, 0.4303, 0.8922], ["O", 0.6547, 0.441, 0.7407], ["O", 0.7233, 0.6189, 0.9021], ["O", 0.1976, 0.9413, 0.9439], ["Ga", 0.0919, 0.8037, 0.8322], ["O", 0.0038, 0.1394, 0.8699], ["Si", 0.7227, 0.038, 0.5832], ["O", 0.9424, 0.9523, 0.9065], ["O", 0.8696, 0.5146, 0.639], ["O", 0.9118, 0.1668, 0.6659], ["Si", 0.8902, 0.0439, 0.8721], ["O", 0.6231, 0.6946, 0.5443], ["O", 0.3186, 0.196, 0.5846], ["Si", 0.9507, 0.0682, 0.6332], ["Si", 0.3609, 0.3203, 0.6006], ["O", 0.5309, 0.2591, 0.5186], ["O", 0.1299, 0.7999, 0.6323], ["O", 0.5363, 0.7673, 0.8934], ["Si", 0.4467, 0.7265, 0.7286], ["O", 0.7432, 0.8401, 0.9239], ["Si", 0.5179, 0.4877, 0.847], ["Ga", 0.9446, 0.5732, 0.6807], ["Ga", 0.2985, 0.5632, 0.5852], ["O", 0.4187, 0.8543, 0.9752], ["O", 0.0874, 0.0934, 0.6246], ["O", 0.0381, 0.9576, 0.4836], ["O", 0.8166, 0.2809, 0.728], ["O", 0.3346, 0.2417, 0.7395], ["O", 0.5359, 0.5866, 0.4799], ["O", 0.045, 0.4249, 0.8522], ["O", 0.6988, 0.4627, 0.5909], ["O", 0.0541, 0.5916, 0.7682], ["O", 0.4826, 0.8589, 0.8173], ["Ga", 0.9612, 0.7146, 0.7493], ["O", 0.6509, 0.4571, 0.9651], ["Ga", 0.1197, 0.2249, 0.5078], ["O", 0.1783, 0.6645, 0.8298], ["O", 0.7938, 0.6832, 0.5934], ["O", 0.0954, 0.1815, 0.4539], ["O", 0.8654, 0.8776, 0.4425], ["O", 0.3718, 0.9465, 0.8914], ["O", 0.4651, 0.1191, 0.6893], ["Ga", 0.0249, 0.5666, 0.8256], ["O", 0.4959, 0.3088, 0.6187], ["O", 0.6878, 0.099, 0.5405], ["O", 0.1158, 0.9318, 0.7031], ["Ga", 0.557, 0.1758, 0.6501], ["O", 0.4314, 0.3914, 0.8273], ["O", 0.3938, 0.4136, 0.4586], ["O", 0.2338, 0.452, 0.7928], ["O", 0.6854, 0.7666, 0.8378], ["O", 0.0616, 0.8337, 0.7778], ["O", 0.2656, 0.4116, 0.8776], ["O", 0.8415, 0.6031, 0.7216], ["O", 0.68, 0.7634, 0.4716], ["O", 0.5991, 0.6971, 0.9649], ["O", 0.3903, 0.9009, 0.44], ["Ga", 0.078, 0.1778, 0.9239], ["O", 0.4649, 0.8018, 0.5055], ["O", 0.9636, 0.7134, 0.849], ["Si", 0.2016, 0.6283, 0.9376], ["Ga", 0.9589, 0.2884, 0.6953], ["Si", 0.657, 0.7285, 0.9214], ["Ga", 0.6093, 0.4246, 0.6332], ["Ga", 0.8027, 0.3859, 0.8394], ["O", 0.2825, 0.9421, 0.5962], ["O", 0.636, 0.08, 0.6187], ["Si", 0.3477, 0.8464, 0.483], ["O", 0.1466, 0.6581, 0.9822], ["O", 0.1067, 0.3355, 0.9268], ["O", 0.8781, 0.9708, 0.8316], ["O", 0.5638, 0.0659, 0.4731], ["O", 0.1059, 0.5627, 0.9101], ["Si", 0.5075, 0.6544, 0.6444], ["O", 0.1278, 0.1414, 0.9781], ["Ga", 0.1424, 0.1097, 0.8399], ["O", 0.2601, 0.7357, 0.4754], ["O", 0.5033, 0.4841, 0.8977], ["O", 0.1386, 0.511, 0.5904], ["O", 0.6861, 0.1542, 0.9725], ["Ga", 0.1952, 0.2243, 0.7635], ["O", 0.2941, 0.5212, 0.9521], ["O", 0.2699, 0.9456, 0.5056], ["O", 0.2308, 0.247, 0.8206], ["O", 0.155, 0.9354, 0.8588], ["O", 0.0424, 0.43, 0.6838], ["Ga", 0.6798, 0.5839, 0.7198], ["O", 0.8587, 0.0691, 0.5952], ["O", 0.4334, 0.5637, 0.6167], ["Ga", 0.2109, 0.0829, 0.5922], ["O", 0.7329, 0.2314, 0.4785], ["Ga", 0.3995, 0.8194, 0.9223], ["O", 0.9032, 0.0374, 0.7553], ["Ga", 0.8968, 0.1969, 0.7693], ["Si", 0.2374, 0.9779, 0.8982], ["Si", 0.2011, 0.8275, 0.5902], ["O", 0.651, 0.3062, 0.6725], ["Ga", 0.8007, 0.9343, 0.7851], ["O", 0.0234, 0.3276, 0.6019], ["Ga", 0.4017, 0.3999, 0.9309], ["O", 0.4326, 0.7147, 0.6797], ["O", 0.4452, 0.0636, 0.7718], ["Si", 0.0515, 0.8538, 0.6688], ["O", 0.7815, 0.3533, 0.8979], ["O", 0.2811, 0.3731, 0.637], ["Ga", 0.0587, 0.9757, 0.7516], ["O", 0.9542, 0.7652, 0.952], ["O", 0.7103, 0.8963, 0.5764], ["O", 0.0418, 0.2495, 0.7437], ["O", 0.6045, 0.5609, 0.6661]]}, "structure_after_r2scan": {"lattice_angstrom": [[11.361, 0.0, 0.0], [0.0, 11.361, 0.0], [0.0, 0.0, 33.128]], "sites_fractional": [["Ge", 0.9953, 0.9747, 0.4322], ["Ge", 0.2326, 0.2338, 0.431], ["Ge", 0.992, 0.4966, 0.4196], ["Ge", 0.201, 0.6945, 0.4261], ["Ge", 0.5002, 0.0075, 0.4241], ["Ge", 0.7892, 0.2887, 0.4309], ["Ge", 0.4904, 0.5046, 0.4311], ["Ge", 0.7644, 0.7811, 0.4256], ["Ge", 0.1297, 0.372, 0.3848], ["Ge", 0.3738, 0.1346, 0.3856], ["Ge", 0.1241, 0.8657, 0.387], ["Ge", 0.3676, 0.6208, 0.3855], ["Ge", 0.6314, 0.385, 0.3903], ["Ge", 0.8864, 0.1284, 0.3917], ["Ge", 0.6248, 0.8822, 0.3829], ["Ge", 0.8678, 0.6322, 0.384], ["Ge", 0.0018, 0.2466, 0.3434], ["Ge", 0.2502, 0.9978, 0.3444], ["Ge", 0.9987, 0.7513, 0.3418], ["Ge", 0.2516, 0.4965, 0.3415], ["Ge", 0.5046, 0.2588, 0.3445], ["Ge", 0.7569, 0.0086, 0.344], ["Ge", 0.4968, 0.75, 0.3435], ["Ge", 0.7473, 0.502, 0.3425], ["Ge", 0.125, 0.125, 0.3001], ["Ge", 0.375, 0.375, 0.3001], ["Ge", 0.125, 0.625, 0.3001], ["Ge", 0.375, 0.875, 0.3001], ["Ge", 0.625, 0.125, 0.3001], ["Ge", 0.875, 0.375, 0.3001], ["Ge", 0.625, 0.625, 0.3001], ["Ge", 0.875, 0.875, 0.3001], ["Ge", 0.0, 0.0, 0.2572], ["Ge", 0.25, 0.25, 0.2572], ["Ge", 0.0, 0.5, 0.2572], ["Ge", 0.25, 0.75, 0.2572], ["Ge", 0.5, 0.0, 0.2572], ["Ge", 0.75, 0.25, 0.2572], ["Ge", 0.5, 0.5, 0.2572], ["Ge", 0.75, 0.75, 0.2572], ["Ge", 0.125, 0.375, 0.2143], ["Ge", 0.375, 0.125, 0.2143], ["Ge", 0.125, 0.875, 0.2143], ["Ge", 0.375, 0.625, 0.2143], ["Ge", 0.625, 0.375, 0.2143], ["Ge", 0.875, 0.125, 0.2143], ["Ge", 0.625, 0.875, 0.2143], ["Ge", 0.875, 0.625, 0.2143], ["Ge", 0.0, 0.25, 0.1715], ["Ge", 0.25, 0.0, 0.1715], ["Ge", 0.0, 0.75, 0.1715], ["Ge", 0.25, 0.5, 0.1715], ["Ge", 0.5, 0.25, 0.1715], ["Ge", 0.75, 0.0, 0.1715], ["Ge", 0.5, 0.75, 0.1715], ["Ge", 0.75, 0.5, 0.1715], ["Ge", 0.125, 0.125, 0.1286], ["Ge", 0.375, 0.375, 0.1286], ["Ge", 0.125, 0.625, 0.1286], ["Ge", 0.375, 0.875, 0.1286], ["Ge", 0.625, 0.125, 0.1286], ["Ge", 0.875, 0.375, 0.1286], ["Ge", 0.625, 0.625, 0.1286], ["Ge", 0.875, 0.875, 0.1286], ["Ge", 0.0036, 0.9969, 0.0868], ["Ge", 0.2527, 0.2426, 0.0804], ["Ge", 0.0, 0.4966, 0.0833], ["Ge", 0.2476, 0.7555, 0.0846], ["Ge", 0.4951, 0.0008, 0.0847], ["Ge", 0.7497, 0.2515, 0.0898], ["Ge", 0.5002, 0.499, 0.0868], ["Ge", 0.755, 0.7465, 0.084], ["Ge", 0.1198, 0.3689, 0.0372], ["Ge", 0.3762, 0.1085, 0.0326], ["Ge", 0.1172, 0.8759, 0.0394], ["Ge", 0.3816, 0.6322, 0.045], ["Ge", 0.6125, 0.3544, 0.0472], ["Ge", 0.8811, 0.1338, 0.0506], ["Ge", 0.6304, 0.8822, 0.0451], ["Ge", 0.8699, 0.6135, 0.0375], ["Ge", 0.9642, 0.2571, 0.9978], ["Ge", 0.2112, 0.0116, 0.99], ["Ge", 0.0147, 0.7281, 0.9973], ["Ge", 0.2836, 0.48, 0.0069], ["Ge", 0.5401, 0.2122, 0.9942], ["Ge", 0.7523, 0.0251, 0.0086], ["Ge", 0.5047, 0.7646, 0.0028], ["Ge", 0.7395, 0.4592, 0.003], ["O", 0.6391, 0.9457, 0.7676], ["O", 0.5863, 0.7438, 0.6179], ["O", 0.0651, 0.3441, 0.5145], ["Si", 0.6279, 0.1591, 0.4991], ["O", 0.8921, 0.4005, 0.4464], ["O", 0.2767, 0.7106, 0.9121], ["O", 0.0929, 0.5946, 0.4456], ["Si", 0.0274, 0.4107, 0.5552], ["O", 0.0001, 0.7218, 0.6914], ["Si", 0.8669, 0.872, 0.9394], ["O", 0.906, 0.486, 0.5505], ["O", 0.3578, 0.3998, 0.5552], ["O", 0.8588, 0.9452, 0.9812], ["O", 0.9301, 0.9206, 0.6504], ["Si", 0.5009, 0.922, 0.7716], ["Ga", 0.8071, 0.6851, 0.8236], ["O", 0.573, 0.2148, 0.7407], ["O", 0.8434, 0.5283, 0.8153], ["Ga", 0.2098, 0.5924, 0.7745], ["O", 0.1302, 0.072, 0.5377], ["O", 0.4848, 0.6147, 0.8335], ["Ga", 0.7808, 0.22, 0.9302], ["O", 0.1345, 0.0671, 0.7833], ["Ga", 0.6772, 0.4717, 0.9054], ["Si", 0.8274, 0.5342, 0.5886], ["O", 0.9293, 0.1779, 0.9513], ["O", 0.6445, 0.4424, 0.8451], ["Si", 0.2787, 0.3707, 0.8252], ["Si", 0.5379, 0.747, 0.8396], ["O", 0.4376, 0.8486, 0.7359], ["O", 0.1173, 0.8408, 0.5523], ["O", 0.8384, 0.3513, 0.9825], ["O", 0.5167, 0.2616, 0.9445], ["O", 0.8251, 0.768, 0.7734], ["Ga", 0.0996, 0.4094, 0.6269], ["O", 0.5602, 0.6617, 0.7413], ["O", 0.2843, 0.6965, 0.5841], ["Si", 0.6653, 0.3032, 0.7193], ["Si", 0.4457, 0.1489, 0.7316], ["Si", 0.1422, 0.9375, 0.5175], ["O", 0.4085, 0.3864, 0.0006], ["O", 0.8335, 0.2472, 0.813], ["Ga", 0.4016, 0.3321, 0.5037], ["Si", 0.6741, 0.7514, 0.5791], ["O", 0.2045, 0.1109, 0.8908], ["O", 0.7666, 0.1081, 0.8917], ["O", 0.3184, 0.6484, 0.7418], ["O", 0.2774, 0.2382, 0.4851], ["Si", 0.5839, 0.704, 0.4948], ["Si", 0.1081, 0.4268, 0.8891], ["O", 0.648, 0.428, 0.7392], ["O", 0.7228, 0.6241, 0.9012], ["O", 0.1901, 0.9337, 0.9424], ["Ga", 0.0894, 0.7918, 0.83], ["O", 0.9936, 0.1306, 0.8675], ["Si", 0.7169, 0.0288, 0.5793], ["O", 0.9292, 0.9462, 0.9045], ["O", 0.9229, 0.5335, 0.6255], ["O", 0.905, 0.1574, 0.6626], ["Si", 0.8756, 0.0413, 0.8714], ["O", 0.6081, 0.6863, 0.542], ["O", 0.2997, 0.191, 0.587], ["Si", 0.9415, 0.0554, 0.6309], ["Si", 0.352, 0.3151, 0.5969], ["O", 0.5302, 0.2495, 0.5158], ["O", 0.1229, 0.7942, 0.6317], ["O", 0.5313, 0.7655, 0.8915], ["Si", 0.4352, 0.7103, 0.7247], ["O", 0.7322, 0.8413, 0.9264], ["Si", 0.5077, 0.479, 0.8483], ["Ga", 0.9381, 0.5672, 0.6774], ["Ga", 0.2975, 0.54, 0.586], ["O", 0.4141, 0.8566, 0.9736], ["O", 0.0785, 0.0752, 0.6223], ["O", 0.0518, 0.9316, 0.4806], ["O", 0.8076, 0.2679, 0.7246], ["O", 0.3251, 0.2265, 0.7352], ["O", 0.5392, 0.5822, 0.4745], ["O", 0.0151, 0.4242, 0.852], ["O", 0.7161, 0.4483, 0.5953], ["O", 0.0428, 0.5802, 0.7646], ["O", 0.4712, 0.8473, 0.8141], ["Ga", 0.9537, 0.707, 0.7469], ["O", 0.6379, 0.4637, 0.9608], ["Ga", 0.1241, 0.2015, 0.5038], ["O", 0.1698, 0.6496, 0.8256], ["O", 0.7911, 0.6723, 0.5855], ["O", 0.1039, 0.1535, 0.4497], ["O", 0.8623, 0.8929, 0.4388], ["O", 0.3634, 0.9395, 0.8897], ["O", 0.4586, 0.1078, 0.6848], ["Ga", 0.0119, 0.5602, 0.822], ["O", 0.4841, 0.3002, 0.6164], ["O", 0.6892, 0.0899, 0.536], ["O", 0.1044, 0.9283, 0.7014], ["Ga", 0.5522, 0.1684, 0.6466], ["O", 0.4214, 0.386, 0.8268], ["O", 0.3951, 0.4042, 0.4545], ["O", 0.2268, 0.4349, 0.7859], ["O", 0.6757, 0.7616, 0.8344], ["O", 0.0545, 0.8241, 0.776], ["O", 0.2393, 0.4144, 0.8694], ["O", 0.832, 0.593, 0.7167], ["O", 0.7044, 0.7435, 0.4728], ["O", 0.5856, 0.6933, 0.9631], ["O", 0.3798, 0.909, 0.4351], ["Ga", 0.0753, 0.1714, 0.9226], ["O", 0.4831, 0.8053, 0.4939], ["O", 0.956, 0.7071, 0.8456], ["Si", 0.2041, 0.6157, 0.9368], ["Ga", 0.9533, 0.2758, 0.6931], ["Si", 0.6489, 0.7287, 0.9209], ["Ga", 0.5947, 0.4227, 0.6289], ["Ga", 0.8042, 0.3823, 0.8382], ["O", 0.2828, 0.93, 0.5964], ["O", 0.6272, 0.0732, 0.6135], ["Si", 0.3557, 0.8435, 0.4778], ["O", 0.1455, 0.6545, 0.9802], ["O", 0.0898, 0.3294, 0.9228], ["O", 0.8493, 0.9688, 0.8315], ["O", 0.5677, 0.0633, 0.468], ["O", 0.1024, 0.556, 0.9101], ["Si", 0.5144, 0.6443, 0.6418], ["O", 0.1346, 0.1407, 0.9761], ["Ga", 0.1324, 0.1025, 0.838], ["O", 0.2721, 0.7292, 0.472], ["O", 0.4996, 0.4796, 0.8987], ["O", 0.1292, 0.5019, 0.5763], ["O", 0.6824, 0.1366, 0.9759], ["Ga", 0.1884, 0.2149, 0.7614], ["O", 0.2981, 0.5132, 0.953], ["O", 0.2816, 0.9336, 0.5056], ["O", 0.2235, 0.2373, 0.8178], ["O", 0.1471, 0.9237, 0.8571], ["O", 0.0309, 0.4172, 0.6788], ["Ga", 0.6711, 0.5715, 0.7188], ["O", 0.8521, 0.0572, 0.5926], ["O", 0.4569, 0.5433, 0.6125], ["Ga", 0.2042, 0.0666, 0.5913], ["O", 0.7336, 0.2305, 0.4761], ["Ga", 0.3934, 0.8146, 0.9212], ["O", 0.8942, 0.029, 0.7548], ["Ga", 0.8879, 0.1897, 0.7674], ["Si", 0.2284, 0.9686, 0.8963], ["Si", 0.2048, 0.8121, 0.5915], ["O", 0.64, 0.2999, 0.6696], ["Ga", 0.7877, 0.9268, 0.7831], ["O", 0.0208, 0.3149, 0.5923], ["Ga", 0.4657, 0.4157, 0.949], ["O", 0.4286, 0.6982, 0.6753], ["O", 0.4352, 0.049, 0.7671], ["Si", 0.0426, 0.8471, 0.6675], ["O", 0.7865, 0.3553, 0.8969], ["O", 0.2683, 0.4009, 0.626], ["Ga", 0.0493, 0.9671, 0.7506], ["O", 0.9473, 0.7587, 0.9502], ["O", 0.705, 0.8871, 0.572], ["O", 0.034, 0.2397, 0.7416], ["O", 0.6121, 0.5557, 0.6646]]}, "definitions": "The barrier for holes is the channel's valence edge less the insulator's, and that for electrons is the insulator's conduction edge less the channel's. By our own rule, the glass's valence edge passes over one filled level for every 20 anions, which in oxides usually puts it 0.2 to 0.7 eV under the highest, and with nitrogen can put it further. Its conduction edge passes over up to as many empty levels that are spread over fewer than ten atoms.", "run_times": ["r²SCAN and HSE06 on the channel's crystal in our DFT code (8 atoms): 44 s on 16 vCPUs (Intel Xeon).", "melt, quench and vibrations of the glass with PET-MAD, 6 runs (121 atoms): 2,472 to 2,570 s each on 4 vCPUs (AMD EPYC).", "r²SCAN relaxation of the glass in our DFT code, 6 runs (121 atoms): 271 to 536 s each on 16 vCPUs (AMD EPYC, Intel Xeon).", "levels of the glass in our DFT code, once with HSE06 and twice with dielectric-dependent PBE0, 6 runs (121 atoms): 306 to 722 s each on 16 vCPUs (AMD EPYC).", "melt and quench of the insulator on the channel with PET-MAD, 10 runs (247 atoms): 637 to 1,507 s each on 16 vCPUs (AMD EPYC).", "r²SCAN relaxation of the stack in our DFT code, 10 runs (247 atoms): 247 to 859 s each on 16 vCPUs (AMD EPYC, Intel Xeon)."]}